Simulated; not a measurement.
{"formula": "MgZr5N6", "space_group": "C2/m", "property": "relaxed structure and formation energy", "method": {"name": "r²SCAN", "program": "dft", "known_error": "On compounds other than oxides and halides in our tests, it missed measured formation enthalpies by 0.06 eV per atom and volumes by 1.6% on average. Its competing phases and elements may have used any of our builds. Put on one zero, their energies agreed within 0.13 meV per atom in nine of ten, but about one magnetic run in fifty ended in another state."}, "notes": ["A learned potential took the relaxation's first steps, and DFT finished it. No distortion of lower symmetry was looked for, except any that an order of spins or orbitals brings, so the crystal may be unstable against one.", "The hull is built from a list of measured and predicted phases of these elements, in the same method. Most of those were relaxed by a learned potential and then loosely by DFT, which in a few left the potential's cell as it was.", "In our tests the cohesive energies of 22 transition metals missed by 0.4 eV per atom on average, and a compound carries its elements' errors in proportion.", "The states at the Fermi level are averaged over about 0.1 eV.", "A label such as Zr1 counts that element's sites, in the structure's order.", "The formation energy is relative to hcp Mg, ω-Zr (lower in r²SCAN than its usual form) and N₂ molecules.", "Our list of phases has no other structure of this formula, so none was compared."], "values": {"formation_energy_eV_per_atom": -1.843, "energy_above_hull_meV_per_atom": 17, "cohesive_energy_eV_per_atom": 6.75, "band_gap_eV": 0.0, "states_at_fermi_level_per_eV_per_atom": 0.26, "unenhanced_sommerfeld_coefficient_mJ_per_K2_per_mol_of_atoms": 0.61, "density_g_per_cm3": 6.62, "volume_Å3_per_atom": 11.8, "magnetic_order": "none", "dimensions_of_bonding": 3, "is_polar": false, "nearest_neighbours_Å": {"Mg–N": 2.23, "Zr–N": 2.26}, "neighbours": {"Mg": "6 N (2 at 2.23 and 4 at 2.26 Å) [MgN₆ octahedron]", "Zr1": "6 N (4 at 2.27 and 2 at 2.32 Å), 10 Zr (4 at 3.20, 4 at 3.22 and 2 at 3.26 Å) and 2 Mg at 3.22 Å [ZrN₆ octahedron]", "Zr2": "6 N (2 at 2.27 and 4 at 2.29 Å), 9 Zr at 3.21 to 3.24 Å and 3 Mg (2 at 3.22 and 1 at 3.23 Å) [ZrN₆ octahedron]", "Zr3": "6 N (2 at 2.26, 2 at 2.27 and 2 at 2.32 Å), 10 Zr at 3.15 to 3.26 Å and 2 Mg at 3.20 Å [ZrN₆ octahedron]", "N1": "1 Mg at 2.23 Å and 5 Zr (2 at 2.26, 2 at 2.27 and 1 at 2.32 Å)", "N2": "1 Mg at 2.26 Å and 5 Zr (2 at 2.27, 2 at 2.29 and 1 at 2.32 Å)"}, "lowest_mixture_of_other_formulas": [{"formula": "MgZr3N4", "space_group": "Pm-3m", "share_of_atoms": 0.667, "formation_energy_eV_per_atom": -1.813, "structure_is_from": "our own calculations"}, {"formula": "ZrN", "space_group": "P6_3/mmc", "share_of_atoms": 0.333, "formation_energy_eV_per_atom": -1.953, "structure_is_from": "our own calculations"}], "energy_above_that_mixture_meV_per_atom": 17}, "structure": {"cell": {"a": 5.576, "b": 9.67, "c": 5.575, "beta": 109.55}, "sites": [["Mg", "2a", 0, 0, 0], ["Zr", "2d", 0, 0.5, 0.5], ["Zr", "4g", 0, 0.3342, 0], ["Zr", "4h", 0, 0.1628, 0.5], ["N", "4i", 0.2463, 0, 0.7557], ["N", "8j", 0.2479, 0.1648, 0.2499]], "relaxed_in": "r²SCAN", "before_relaxation": {"source": "a calculated one from the Alexandria database", "space_group": "C2/m", "cell": {"a": 5.614, "b": 9.718, "c": 5.62, "beta": 109.5}, "sites": [["Mg", "2a", 0, 0, 0], ["Zr", "2d", 0, 0.5, 0.5], ["Zr", "4g", 0, 0.334, 0], ["Zr", "4h", 0, 0.1629, 0.5], ["N", "4i", 0.2453, 0, 0.7569], ["N", "8j", 0.2471, 0.1649, 0.2496]]}}, "notes_on_the_results": {"notes": ["Through its 6 N, Mg shares edges with 12 Zr, and corners with 6 Zr. Through their 6 N, Zr1 and Zr3 each share edges with 2 Mg and 10 Zr, and corners with 2 Mg and 4 Zr (Zr–N–Zr 178 to 180°). Through its 6 N, Zr2 shares edges with 3 Mg and 9 Zr, and corners with 6 Zr (Zr–N–Zr 178 to 180°).", "The ZrN in the mixture lies 16 meV per atom below a measured form, which is in space group Fm-3m (COD 1538058).", "The relaxed crystal is itself among the listed phases, one from Alexandria.", "No lower state came from starting with parallel spins."]}, "run_times": {"relaxation_and_ground_state": ["The learned potential PET-MAD, first guess at the structure, which DFT may not use (12 atoms): 13 s on 4 vCPUs (Intel Xeon).", "r²SCAN single point, 2 runs (12 atoms): 11 s (294 k-points, light settings) and 13 s (4×4×4 k-mesh, spin-polarised) on 4 vCPUs (AMD EPYC).", "r²SCAN single point, 3 runs (12 atoms): from 8 s (294 k-points, spin-polarised, light settings) to 9 s (600 k-points) on 16 vCPUs (AMD EPYC), summing to 25 s.", "r²SCAN relaxation (12 atoms, 288 k-points, 5 steps): 9 s on 16 vCPUs (AMD EPYC).", "r²SCAN single point with band energies (12 atoms, 288 k-points, bands at 452 k-points): 13 s on 16 vCPUs (AMD EPYC).", "Together these used 15 vCPU-minutes."]}}